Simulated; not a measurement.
{"formula": "Ca2Pt4SnSi3", "space_group": "P-4m2", "property": "Mössbauer parameters", "of": {"nucleus": "119Sn"}, "method": {"name": "r²SCAN", "program": "dft", "known_error": "In our tests its isomer shifts missed 27 measured ones by 0.12 mm/s on average, and its splittings were typically a quarter off, and too large for tin(II)."}, "notes": ["The parameters are for atoms at rest. Velocities are for the γ ray of 23.87 keV. The splitting has the sign of eQVzz, for the excited level's tabulated quadrupole moment Q of −132 mb (Stone, IAEA, INDC(NDS)-0833, 2021).", "The isomer shift is against CaSnO₃ or SnO₂, from the density at the nucleus by a straight line that is fitted to the measured shifts of 27 sites. How well it ranks similar crystals hasn't been tested.", "Spin–orbit coupling is left out, which can move the gradients at and beside Pt and Sn. In our tests it moved some heavy elements' by next to nothing, and Bi's in Bi₂Se₃ by over half."], "values": {"sites": {"Sn": {"isomer_shift_mm_per_s": 1.51, "quadrupole_splitting_mm_per_s": 1.13, "Vzz_1e21_V_per_m2": -13.7, "asymmetry": 0, "Vzz_axis": "along c"}}}, "structure": {"cell": {"a": 4.24, "c": 10.282}, "sites": [["Ca", "2g", 0, 0.5, 0.242], ["Pt", "1a", 0, 0, 0], ["Pt", "1b", 0.5, 0.5, 0], ["Pt", "2g", 0, 0.5, 0.6473], ["Sn", "1c", 0.5, 0.5, 0.5], ["Si", "1d", 0, 0, 0.5], ["Si", "2g", 0, 0.5, 0.8772]], "relaxed_in": "r²SCAN", "starting_structure": "a calculated one from the Alexandria database"}, "ground_state": {"method": "r²SCAN", "program": "dft", "energy_above_hull_meV_per_atom": 45, "magnetic_order": "none"}, "notes_on_the_results": {"notes": ["By Löwdin's projections, Sn's valence shell holds 1.33 s and 2.80 p electrons, of which the p orbital along the axis of Vzz holds 1.09 electrons, and the two across it 0.85 each on average. These counts move charge from anions to cations, so they compare only between sites with like neighbours, and to about 0.03 electron. In our tests such counts followed large changes of a gradient, but not always those of about 10%. In a few test crystals an s electron was worth about +3.6 mm/s of shift, and a p electron −0.4."]}, "run_times": {"this_property": ["r²SCAN single point with electric field gradients (10 atoms, 2,250 k-points): 20 s on 16 vCPUs (AMD EPYC).", "r²SCAN single point with electric field gradients (10 atoms, 968 k-points): 36 s on 4 vCPUs (AMD EPYC).", "r²SCAN single point (10 atoms, 486 k-points): 39 s on 4 vCPUs (AMD EPYC).", "Together these used 10 vCPU-minutes."]}}